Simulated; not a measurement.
{"guest": "N", "face": "Al₃Ta(110)", "about": "N in place of Ta, from the face inwards. That bears on whether it gathers at the face of a growing film of Al3Ta, or is buried in it. The face was cut from the crystal with a = 3.85, c = 8.55 Å, with Al outermost.", "method": "Plane-wave PAW DFT in VASP 6.6.1, with its usual datasets at 450 eV. rev-vdW-DF2 made the structures, from the proposals of the learned potential PET-MAD. RPBE, BEEF-vdW and r²SCAN+rVV10 are single points on those, with all lengths scaled to each one's own lattice. The face is an ideal one, in a small cell with no other defect, and energies are electronic unless they say otherwise. The slab is Al42Ta12, 10.8 Å thick with its lowest 18 atoms held, in a cell of 0.70 nm² by 24.4 Å. Its k-mesh is 3×3 for structures and 4×4 shifted for energies, which are extrapolated from a Gaussian smearing of 0.2 eV, and have a dipole correction. The slab's runs have no spin, and each state was tested for a magnet from one start in rev-vdW-DF2. Against rev-vdW-DF2's, lengths are +0.9% in RPBE, +0.2% in BEEF-vdW, -0.5% in r²SCAN+rVV10. The guest is counted from NH3 less 3/2 H2, in the gas, and the atom that it replaces from solid Ta, which needn't be in equilibrium with this compound.", "search": "One Ta atom was replaced in each of 2 of its planes. At each site, PET-MAD relaxed 32 starts up to 1.5 Å off the site, and DFT the lowest one or two that stayed within 2.4 Å of it and left the other atoms on theirs. Any structure in which whole planes of the film had slid was set aside, even if lower, since these values are for the unfaulted film. The guest may be lower between the atoms, on top of the face, or where a neighbour has filled the site, none of which is sought here, and nor is any barrier.", "known_errors": ["Our check against measurements, mostly quoted ones, had only lone atoms in pure metals, with no halogen and only two on a lattice site. It added the interstitials' zero-point energies. For the deepest H's energy against the enthalpy of solution in the bulk, in 14 cases (H), rev-vdW-DF2 was off by a mean 0.11 eV (24% of their mean size), and by 21% in the changes between them, which met our mark. The first figure is 42% in RPBE, 52% in BEEF-vdW and 23% in r²SCAN+rVV10. For the face's state against the deepest, beside the enthalpy of segregation, in 15 cases (C, S, Si and H), rev-vdW-DF2 was off by a mean 0.29 eV (23% of their mean size), and by 56% in the changes between them, which missed our mark. The first figure is 25% in RPBE, 25% in BEEF-vdW and 30% in r²SCAN+rVV10. Those on a lattice site were off by 0.70 eV (50%) and 0.75 eV (79%), against measurements that we had marked beforehand as weak.", "In random samples, the differences between a case's states and tops moved by a mean 0.01 eV (1% of their mean size) and at most 0.10 eV, in 174 cases, with two more k-points each way in rev-vdW-DF2. Lone atoms' formation energies then moved by a mean 0.01 eV (1% of their mean size) and at most 0.14 eV, in 171 cases. The Bader charges' grid wasn't tested.", "Our DFT code, a second code with its own datasets, differed on the energies between states and tops by a mean 0.02 eV (1% of their mean size) and at most 0.14 eV, in 122 cases, and in r²SCAN+rVV10 by a mean 0.02 eV (1% of their mean size) and at most 0.15 eV, in 122 cases. It didn't repeat the formation energies.", "On lattice sites, a larger slab moved those differences in rev-vdW-DF2 by a mean 0.11 eV (13% of their mean size) and at most 0.53 eV, in 18 cases, and the formation energies by a mean 0.09 eV (5% of their mean size) and at most 0.59 eV, in 20 cases.", "Between the atoms, a larger slab moved those differences in rev-vdW-DF2 by a mean 0.08 eV (4% of their mean size) and at most 0.37 eV, in 9 cases, and the formation energies by a mean 0.05 eV (4% of their mean size) and at most 0.20 eV, in 9 cases.", "With three times the starts, on the same potential, 1 of 119 states and 1 of 15 tops were new or over 0.05 eV lower."], "sites": [{"site_under_the_outermost_atoms_Å": 1.3, "the_guest_lies": "beside or over the vacancy, rather than in it", "formation_energy_eV": {"rev-vdW-DF2": 2.0, "RPBE": 2.56, "BEEF-vdW": 2.29, "r²SCAN+rVV10": 2.59, "range": "0.59 eV, 25% of their mean size", "signs": "agree"}, "energy_over_that_at_4.0_Å_eV": {"rev-vdW-DF2": 0.06, "RPBE": 0.07, "BEEF-vdW": -0.04, "r²SCAN+rVV10": 0.15, "range": "0.19 eV, of values near zero", "signs": "differ"}, "in_rev-vdW-DF2": {"move_off_the_site_Å": 1.96, "height_over_the_clean_face's_outermost_atoms_Å": 0.03, "nearest_neighbours_Å": {"Al": [1.84, 1.84, 1.84]}, "bader_charge_e": -2.22, "largest_move_of_a_film_atom_Å": 0.48, "it_and_its_neighbours_Å": "N 0.00 0.00 0.03; Al 1.79 0.42 0.12; Al -1.79 0.42 0.12; Al 0.00 -1.28 -1.30"}}, {"site_under_the_outermost_atoms_Å": 4.0, "the_guest_lies": "beside or over the vacancy, rather than in it", "formation_energy_eV": {"rev-vdW-DF2": 1.94, "RPBE": 2.49, "BEEF-vdW": 2.33, "r²SCAN+rVV10": 2.44, "range": "0.55 eV, 24% of their mean size", "signs": "agree"}, "in_rev-vdW-DF2": {"move_off_the_site_Å": 1.63, "height_over_the_clean_face's_outermost_atoms_Å": -3.98, "nearest_neighbours_Å": {"Al": [1.95, 1.95, 1.97, 1.97]}, "bader_charge_e": -2.5, "largest_move_of_a_film_atom_Å": 0.12, "it_and_its_neighbours_Å": "N 0.00 0.00 -3.98; Al 0.49 1.34 -2.66; Al 0.49 -1.34 -2.66; Al 0.48 -1.34 -5.34; Al 0.48 1.34 -5.34"}}], "run_times": ["rev-vdW-DF2 single points on a crystal at several volumes in VASP, 2 runs (1 to 4 atoms): 398 to 444 s each on 16 vCPUs (AMD EPYC).", "RPBE single points on a crystal at several volumes in VASP, 2 runs (1 to 4 atoms): 25 to 73 s each on 16 vCPUs (AMD EPYC).", "BEEF-vdW single points on a crystal at several volumes in VASP, 2 runs (1 to 4 atoms): 386 to 571 s each on 16 vCPUs (AMD EPYC).", "r²SCAN+rVV10 single points on a crystal at several volumes in VASP, 2 runs (1 to 4 atoms): 97 to 232 s each on 16 vCPUs (AMD EPYC).", "a search with the learned potential PET-MAD, 3 runs (54 atoms): 43 to 81 s each on 16 vCPUs (AMD EPYC).", "rev-vdW-DF2 relaxation of a slab in VASP, with the learned potential PET-MAD choosing the steps, 5 runs (54 atoms): 352 to 492 s each on 16 vCPUs (AMD EPYC).", "rev-vdW-DF2 single point on a slab in VASP, with Bader's charges by critic2, 4 runs (54 atoms): 288 to 369 s each on 16 vCPUs (AMD EPYC, Intel Xeon).", "RPBE, BEEF-vdW and r²SCAN+rVV10 single points on a slab in VASP, 3 runs (54 atoms): 1,260 to 1,698 s each on 16 vCPUs (AMD EPYC).", "rev-vdW-DF2 test for spin in VASP, 3 runs (54 atoms): 797 to 975 s each on 16 vCPUs (AMD EPYC).", "rev-vdW-DF2 relaxation of a molecule, and its single points in four functionals, in VASP, 2 runs (2 to 4 atoms): 132 to 197 s each on 16 vCPUs (AMD EPYC, Intel Xeon)."]}